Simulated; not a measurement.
{"formula": "C13H10F2N2O3", "space_group": "P-1", "property": "effective masses", "method": {"name": "r²SCAN+rVV10 without spin–orbit coupling or phonons, as the bare bands' conductivity masses, averaged over each edge's carriers at 300 K", "program": "The DFT code and BoltzTraP2 26.3.1"}, "notes": ["A carrier's mass is the harmonic mean over directions.", "The distance to the next band is the least at one k-point, among the states within 0.1 eV of the edge.", "A density-of-states mass gives the effective density of states at 300 K, and can lie under the conductivity mass where a band isn't parabolic.", "Values are capped at 50 mₑ. A heavier mass is only rough, and the interpolation's noise can make it far too light.", "Coordinates of k are in the reciprocal axes of the conventional cell.", "The remaining notes are on the crystal's structure and ground state.", "In a crystal of molecules, the gap in r²SCAN+rVV10 was typically 35 to 45% narrower than by G₀W₀ in our tests."], "structure": {"cell": {"a": 6.939, "b": 7.557, "c": 12.494, "alpha": 73.51, "beta": 83.92, "gamma": 68.05}, "sites": [["C", "2i", 0.0398, 0.2408, 0.118], ["C", "2i", 0.0854, 0.0503, 0.2078], ["C", "2i", 0.1132, 0.88, 0.1759], ["C", "2i", 0.1094, 0.0348, 0.3198], ["C", "2i", 0.1673, 0.7009, 0.2564], ["C", "2i", 0.1639, 0.8493, 0.3948], ["C", "2i", 0.2879, 0.3533, 0.6083], ["C", "2i", 0.3486, 0.1498, 0.6855], ["C", "2i", 0.3608, 0.986, 0.6502], ["C", "2i", 0.3947, 0.1091, 0.7981], ["C", "2i", 0.416, 0.7959, 0.7194], ["C", "2i", 0.4487, 0.9222, 0.871], ["C", "2i", 0.46, 0.7655, 0.8305], ["H", "2i", 0.0593, 0.4607, 0.912], ["H", "2i", 0.0827, 0.5824, 0.7727], ["H", "2i", 0.0928, 0.888, 0.0897], ["H", "2i", 0.0906, 0.162, 0.3494], ["H", "2i", 0.1905, 0.5641, 0.2358], ["H", "2i", 0.1874, 0.8267, 0.4826], ["H", "2i", 0.2756, 0.4981, 0.4485], ["H", "2i", 0.4169, 0.6777, 0.6862], ["H", "2i", 0.4982, 0.3822, 0.1136], ["H", "2i", 0.4845, 0.9002, 0.957], ["O", "2i", 0.0755, 0.2346, 0.0194], ["O", "2i", 0.1944, 0.5031, 0.6401], ["O", "2i", 0.3435, 0.3541, 0.5054], ["N", "2i", 0.0327, 0.5912, 0.8511], ["N", "2i", 0.1938, 0.6863, 0.3634], ["F", "2i", 0.3065, 0.0141, 0.5455], ["F", "2i", 0.3938, 0.2574, 0.8373]], "relaxed_in": "r²SCAN+rVV10", "starting_structure": "a measured one from the Crystallography Open Database"}, "values": {"electron_mass_mₑ": 5.4, "electron_masses_by_direction_mₑ": {"at 31° from [11−1]": 2.9, "at 10° from [011]": 6.2, "at 9° from the normal to the bc plane": 21}, "electron_density_of_states_mass_mₑ": 5.3, "effective_density_of_conduction_states_at_300_K_per_cm3": 3.1e+20, "conduction_bottom_at": "zone-boundary point k = (0.5, 0.5, 0)", "distance_to_the_next_conduction_band_eV": 0.05, "hole_mass_mₑ": 19, "hole_masses_by_direction_mₑ": {"at 16° from [1−1−1]": 9.8, "at 17° from [11−1]": 23, "at 28° from [1−11]": "over 50"}, "hole_density_of_states_mass_mₑ": 14, "effective_density_of_valence_states_at_300_K_per_cm3": 1.3e+21, "valence_top_at": "zone-boundary point k = (0.5, 0, 0)", "distance_to_the_next_valence_band_eV": 0.0}, "ground_state": {"method": "r²SCAN+rVV10", "program": "dft", "energy_above_hull_meV_per_atom": 263, "magnetic_order": "none"}, "notes_on_the_results": {"notes": ["Holes, whose edge lies at the zone-boundary point k = (0.5, 0, 0): 9.83 mₑ at 16° from [1−1−1], 23.4 at 17° from [11−1] and 65 at 28° from [1−11], with a harmonic mean of 18.8. Their density-of-states mass, with all bands and valleys, is 14.2 mₑ. At the edge's own wavevector, the next band lies 0.06 eV lower. Among the states within 0.1 eV of the edge, that vertical distance falls to zero.", "The remaining notes are on the crystal's structure and ground state.", "Its volume ends 6% smaller than in the measured structure from which it began. The calculation leaves out thermal and zero-point expansion."], "on_the_method": {"known_error": "We have no test on crystals of molecules or on bands as narrow as its electrons' and holes', whose masses depend strongly on the functional, and whose real carriers often hop as small polarons."}}, "run_times": {"this_property": ["r²SCAN+rVV10 single point with band energies, 5 runs (60 atoms, 18 k-points): from 11 s (bands at 46 k-points) to 54 s (bands at 320 k-points) on 16 vCPUs, summing to 2.8 min.", "BoltzTraP2, band interpolation and Boltzmann transport (60 atoms, 10 bands, 360 irreducible k-points): 6 s on 4 vCPUs (AMD EPYC).", "Together these used 45 vCPU-minutes."]}}